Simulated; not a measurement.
{"formula": "Ti12Nb6Ir", "space_group": "R-3", "property": "Bader charges", "method": {"name": "r²SCAN, with Bader's analysis of the density", "program": "our DFT code", "known_error": "In our tests on over 100 crystals, our DFT code's and VASP's mean charges of an element differed by 0.01 e in the median, and by about 0.3 e at most, in perchlorates, where our DFT code's match a calculation with all the electrons."}, "notes": ["Sites are numbered by element in the order of the structure's list, and are given only where an element's atoms differ by 0.05 e or more.", "A Bader charge is not an oxidation state: in a salt it's usually smaller, and in an alloy it also counts how the atoms share the space.", "Our own script averages the atoms' charges, and gives any maximum of the density on a bond between two like atoms of a non-metal or metalloid to those atoms.", "Electrons between the atoms, as in an electride, count as an atom's unless the density has a maximum there.", "The values leave out spin–orbit coupling."], "structure": {"cell": {"a": 9.754, "c": 12.163}, "sites": [["Ti", "18f", 0.0317, 0.1816, 0.8042], ["Ti", "18f", 0.0591, 0.8505, 0.4159], ["Nb", "18f", 0.0277, 0.4289, 0.702], ["Ir", "3a", 0, 0, 0]], "relaxed_in": "r²SCAN", "starting_structure": "a calculated one from the Alexandria database"}, "values": {"mean_charges_e": {"Ti": 0.67, "Nb": -0.93, "Ir": -2.42}, "charges_of_unlike_sites_e": {"Ti1": 0.71, "Ti2": 0.62}, "mean_basin_volumes_Å3": {"Ti": 14.1, "Nb": 23.3, "Ir": 24.4}}, "ground_state": {"method": "r²SCAN", "program": "our DFT code", "energy_above_hull_meV_per_atom": 107, "magnetic_order": "none"}, "run_times": {"this_property": ["Our DFT code, r²SCAN single point with Bader charges (19 atoms, 250 k-points): 61 s on 16 vCPUs (Intel Xeon)."]}}